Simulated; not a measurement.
{"formula": "La5Ti4O15", "space_group": "P-3c1", "property": "a calculation that gave no result", "of": {"calculation": "relaxation and ground state"}, "method": {"name": "r²SCAN+U (U = 1.4 eV on Ti)", "program": "dft"}, "structure": {"cell": {"a": 5.575, "c": 21.994}, "sites": [["La", "2b", 0, 0, 0], ["La", "4d", "1/3", "2/3", 0.1077], ["La", "4d", "1/3", "2/3", 0.2872], ["Ti", "4c", 0, 0, 0.1596], ["Ti", "4d", "1/3", "2/3", 0.4477], ["O", "6e", 0.5, 0, 0], ["O", "12g", 0.076, 0.327, 0.1994], ["O", "12g", 0.164, 0.331, 0.9052]], "relaxed_in": null, "starting_structure": "a measured one from the Crystallography Open Database"}, "notes_on_the_results": {"notes": ["It was stopped before it finished."]}, "run_times": {"relaxation_and_ground_state": ["The learned potential PET-MAD, first guess at the structure, which DFT may not use (48 atoms): 15 s on 4 vCPUs (Intel Xeon).", "r²SCAN+U single point, 42 runs: from 7 s (48 atoms, 36 k-points, light settings) to 13 min (96 atoms, 18 k-points, spin-polarised, light settings) on 16 vCPUs, summing to 91 min.", "r²SCAN+U single point, 4 runs (96 atoms, spin-polarised): from 4.9 min (18 k-points, light settings) to 26 min (150 k-points) on 32 vCPUs, summing to 58 min.", "r²SCAN+U search for the lowest filling of the orbitals, 2 runs (48 atoms, 9 k-points, spin-polarised, light settings): 5.4 to 11 min each on 4 vCPUs (Intel Xeon).", "r²SCAN+U search for the lowest filling of the orbitals (48 atoms, 9 k-points, spin-polarised, light settings): 5.1 min on 16 vCPUs (AMD EPYC).", "r²SCAN+U relaxation, 10 runs (spin-polarised): from 60 s (48 atoms, 36 k-points, 2 steps) to 2.0 h (96 atoms, 18 k-points, 25 steps) on 16 vCPUs (AMD EPYC), summing to 7.2 h.", "r²SCAN+U relaxation (96 atoms, 18 k-points, spin-polarised, 15 steps): 3.1 h on 32 vCPUs (AMD EPYC).", "r²SCAN+U single point, with its SCF unconverged, 2 runs (96 atoms, 18 k-points, spin-polarised, light settings): 6.9 to 7.3 min each on 16 vCPUs (AMD EPYC).", "r²SCAN+U single point, with its SCF unconverged, 3 runs (96 atoms, 150 k-points, spin-polarised): 48 min to 3.4 h each on 32 vCPUs, summing to 6.1 h.", "r²SCAN+U relaxation, with its SCF unconverged, 2 runs (96 atoms, 18 k-points, spin-polarised): 16 to 19 min each on 16 vCPUs (AMD EPYC).", "r²SCAN+U relaxation, with its SCF unconverged, 3 runs (96 atoms, 36 k-points, spin-polarised): from 15 min to 72 min (14 steps) on 32 vCPUs (AMD EPYC), summing to 2.1 h.", "r²SCAN+U relaxation, out of memory, 2 runs (96 atoms, 36 k-points, spin-polarised): 14 to 25 s each on 32 vCPUs (AMD EPYC).", "r²SCAN+U relaxation, unfinished (96 atoms, 18 k-points, spin-polarised): 5.0 h on 32 vCPUs (AMD EPYC).", "r²SCAN+U single point, out of memory, 4 runs (96 atoms, 150 k-points, spin-polarised): 23 to 81 s each on 32 vCPUs, summing to 3.8 min.", "Together these used 713 vCPU-hours."]}}